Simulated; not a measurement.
{"title": "Os dissolved in MoP", "series": ["Guests in MoP, between the sites", "Guests in MoP, on the Mo site", "Guests in MoP, on the P site", "Os in conducting borides, oxides and phosphides, between the sites", "Os in conducting borides, oxides and phosphides, on a metal's site", "Os in conducting borides, oxides and phosphides, on a non-metal's site"], "method": "Plane-wave PAW DFT in our DFT code, in a neutral periodic cell of the ideal crystal, of fixed size, at 0 K, with no zero-point energy or spin–orbit coupling. The learned potentials PET-MAD-S 1.6 and PET-OMat-S 1.0 proposed starting structures, and give none of the values. r²SCAN relaxed them with quicker settings: a 2×2×2 k-mesh, a smearing of 0.2 eV, coarser grids, larger cores for a host's late metals, and plane waves that fade out around 390 eV. r²SCAN's energies are single points at those structures, on a 5×5×5 mesh (interpolated from a coarser one) with that cutoff at 570 eV and a search for lower electronic and magnetic states, and are extrapolated from a smearing of 0.1 eV to none. PBEsol, RPBE and optB86b-vdW gave single points on the coarse mesh, with spin only where r²SCAN has moments and with those structures stretched to each one's own lattice, and take r²SCAN's correction for the mesh.", "definitions": "A solution energy is that of putting one guest atom in the crystal, and is positive where that costs energy. The guest comes from hexagonal close-packed Os. A removed host atom goes to a reservoir at either of two limits. Each is where the host meets that pure element (body-centred cubic Mo; black P) or, if that comes first, where the other element's vacancies cost nothing. Each method has its own limits, which are named as in r²SCAN. These are outer bounds, which ignore antisites, the host's other compounds and any that the guest would form. A relaxation volume is by how much the defect would swell the crystal at a fixed shape (which the bulk modulus also assumes), from the cell's pressure. The strain energy is roughly what that swelling would take off the solution energy, and hasn't been taken off. A route's highest saddle includes the making of any vacancy, and so is its activation energy in equilibrium, along its easiest direction. Routes and sites that aren't listed aren't compared, and may be lower.", "known_errors": "These solution energies haven't been checked against measurements. Interstitials' barriers in compounds haven't been checked against measurements. In compounds, activation energies were on average 51% off the measured ones, and 9 of 10 were too high. That misses our mark for the values. In tests, a final mesh 1.6 times as dense moved 9 solution energies by 0.03 eV on average (0.9% of their size, and 0.06 eV at most). Cells of twice the size moved 15 solution energies by 0.05 eV on average (1.4% of their size, and 0.19 eV at most). VASP in our DFT code's place moved 9 solution energies by 0.01 eV on average (0.3% of their size, and 0.03 eV at most).", "doubts": ["Some of these results are doubtful; see the notes after them."], "host": {"name": "MoP", "structure": "WC type", "space_group": "P-6m2 (187)", "r²SCAN lattice constants, Å": [3.236, 3.236, 3.181], "r²SCAN bulk modulus, GPa": 233, "supercell": "128 sites, at least 12.73 Å from their images", "formation energy, eV per atom": {"r²SCAN": -0.71, "PBEsol": -0.76, "RPBE": -0.63, "optB86b-vdW": -0.69}, "r²SCAN mean Bader charges, e": {"Mo": 0.81, "P": -0.81}, "r²SCAN chemical potentials, in eV from the pure elements'": {"Mo-rich": {"Mo": 0.0, "P": -1.41}, "P-rich": {"Mo": -1.41, "P": 0.0}}}, "sites": {"on the Mo site": {"solution energy, eV": {"against pure Mo": {"r²SCAN": 1.48, "PBEsol": 1.58, "RPBE": 1.49, "optB86b-vdW": 1.55}, "Mo-rich": {"r²SCAN": 1.48, "PBEsol": 1.58, "RPBE": 1.49, "optB86b-vdW": 1.55}, "P-rich": {"r²SCAN": 0.07, "PBEsol": 0.05, "RPBE": 0.23, "optB86b-vdW": 0.18}}, "agreement": "r²SCAN, PBEsol, RPBE and optB86b-vdW put its value against pure Mo from 1.48 to 1.58 eV, a spread of 7% of r²SCAN's value.", "in r²SCAN": {"guest's nearest atoms' distances, Å": {"P": [2.46, 2.46, 2.46, 2.46, 2.46, 2.46], "Mo": [3.14, 3.15]}, "guest's Bader charge, e": -0.04, "guest's Bader volume, Å³": 16.6, "guest's moment, μB": 0.0, "relaxation volume, Å³": -1.4, "those distances in the perfect crystal, Å": {"P": [2.45, 2.45, 2.45, 2.45, 2.45, 2.45], "Mo": [3.18, 3.18]}, "guest's distance from the site, Å": 0.0, "largest move of a host atom, Å": 0.04, "strain energy of the fixed cell, eV": 0.0, "atoms around the guest (x y z from it, Å)": "P 1.62 -0.94 1.58; P 1.63 -0.94 -1.58; P 0.00 1.88 1.59; P -1.63 -0.94 1.59; P -1.63 -0.94 -1.59; P 0.00 1.88 -1.59; Mo 0.00 0.00 3.14; Mo 0.00 0.00 -3.15; Mo -1.62 2.80 0.00; Mo -3.24 0.00 0.00; Mo -1.62 -2.81 0.00; Mo 1.62 2.80 0.00; Mo 1.62 -2.81 0.00; Mo 3.24 0.00 0.00"}}, "on the P site": {"solution energy, eV": {"against pure P": {"r²SCAN": 5.04, "PBEsol": 5.28, "RPBE": 4.67, "optB86b-vdW": 4.96}, "Mo-rich": {"r²SCAN": 3.63, "PBEsol": 3.75, "RPBE": 3.42, "optB86b-vdW": 3.58}, "P-rich": {"r²SCAN": 5.04, "PBEsol": 5.28, "RPBE": 4.67, "optB86b-vdW": 4.96}}, "agreement": "r²SCAN, PBEsol, RPBE and optB86b-vdW put its value against pure P from 4.67 to 5.28 eV, a spread of 12% of r²SCAN's value.", "in r²SCAN": {"guest's nearest atoms' distances, Å": {"Mo": [2.44, 2.44, 2.44, 2.74, 2.75, 2.75], "P": [2.57]}, "guest's Bader charge, e": -0.53, "guest's Bader volume, Å³": 18.1, "guest's moment, μB": 0.0, "relaxation volume, Å³": 7.3, "those distances in the perfect crystal, Å": {"Mo": [2.45, 2.45, 2.45, 2.45, 2.45, 2.45], "P": [3.18, 3.18]}, "guest's distance from the site, Å": 0.44, "largest move of a host atom, Å": 0.28, "strain energy of the fixed cell, eV": 0.02, "atoms around the guest (x y z from it, Å)": "Mo -1.85 1.07 1.17; Mo 0.00 -2.14 1.17; Mo 1.85 1.07 1.17; P 0.00 0.00 2.57; Mo -1.62 0.94 -2.01; Mo 0.00 -1.87 -2.01; Mo 1.62 0.94 -2.01; P 1.64 -2.82 -0.47; P -1.64 -2.83 -0.47; P 3.27 -0.01 -0.47; P -3.27 -0.01 -0.47; P -1.63 2.84 -0.47; P 1.63 2.84 -0.47"}}, "added, as an interstitial": {"solution energy, eV": {"r²SCAN": 6.69, "PBEsol": 6.81, "RPBE": 6.37, "optB86b-vdW": 6.61}, "agreement": "r²SCAN, PBEsol, RPBE and optB86b-vdW put it from 6.37 to 6.81 eV, a spread of 7% of r²SCAN's value.", "in r²SCAN": {"form": "The guest lies off the sites, 1.87 Å from the nearest.", "guest's nearest atoms' distances, Å": {"P": [2.15, 2.15, 2.15], "Mo": [2.62, 2.62, 2.62, 2.62, 2.63, 2.63]}, "guest's Bader charge, e": -0.85, "guest's Bader volume, Å³": 15.3, "guest's moment, μB": 0.0, "relaxation volume, Å³": 23.5, "atoms around the guest (x y z from it, Å)": "P 1.86 1.08 0.00; P -0.01 -2.15 0.00; P -1.86 1.07 0.00; Mo 1.77 -1.02 1.64; Mo 1.77 -1.02 -1.65; Mo 0.00 2.05 1.64; Mo 0.00 2.05 -1.64; Mo -1.77 -1.02 1.64; Mo -1.77 -1.02 -1.64", "strain energy of the fixed cell, eV": 0.22}}}, "compared": {"Mo-rich": {"lowest of these sites": {"r²SCAN": "Mo site", "PBEsol": "Mo site", "RPBE": "Mo site", "optB86b-vdW": "Mo site"}, "each route's highest saddle over the guest on its lowest site, eV": {"as an interstitial": {"r²SCAN": 6.54, "PBEsol": 6.61, "RPBE": 6.16, "optB86b-vdW": 6.37}, "by Mo vacancies": {"r²SCAN": 6.06, "PBEsol": 6.28, "RPBE": 5.65, "optB86b-vdW": 5.95}, "by P vacancies": {"r²SCAN": 5.22, "PBEsol": 5.09, "RPBE": 4.69, "optB86b-vdW": 5.09}}, "lowest of these routes": {"r²SCAN": "by P vacancies", "PBEsol": "by P vacancies", "RPBE": "by P vacancies", "optB86b-vdW": "by P vacancies"}}, "P-rich": {"lowest of these sites": {"r²SCAN": "Mo site", "PBEsol": "Mo site", "RPBE": "Mo site", "optB86b-vdW": "Mo site"}, "each route's highest saddle over the guest on its lowest site, eV": {"as an interstitial": {"r²SCAN": 7.95, "PBEsol": 8.14, "RPBE": 7.41, "optB86b-vdW": 7.74}, "by Mo vacancies": {"r²SCAN": 4.65, "PBEsol": 4.76, "RPBE": 4.4, "optB86b-vdW": 4.58}, "by P vacancies": {"r²SCAN": 9.46, "PBEsol": 9.67, "RPBE": 8.46, "optB86b-vdW": 9.21}}, "lowest of these routes": {"r²SCAN": "by Mo vacancies", "PBEsol": "by Mo vacancies", "RPBE": "by Mo vacancies", "optB86b-vdW": "by Mo vacancies"}}}, "notes_on_the_results": {"doubts": ["The route by P vacancies has doubts, which its own record lists."]}, "run_times": ["r²SCAN relaxation of the perfect supercell, in our DFT code (128 atoms): 72 s on 16 vCPUs (AMD EPYC).", "r²SCAN single points at the full cutoff, on the fine mesh with a search for lower electronic states, and on the coarse mesh, in our DFT code, 6 runs (128 to 129 atoms): 33 to 53 s each on one H100.", "single points in PBEsol, RPBE, optB86b-vdW, in our DFT code, 4 runs (128 to 129 atoms): 12 to 29 s each on one H100.", "relaxations of a reference crystal or molecule in each functional, in our DFT code, 8 runs (1 to 8 atoms): 12 to 364 s each on 8 vCPUs (AMD EPYC, AMD EPYC 9755, Intel Xeon, Intel Xeon Platinum 8488C).", "a search for single sites' forms with the learned potential PET-OMat-S 1.0, which only proposes structures, 2 runs (128 atoms): 61 to 100 s each on 4 vCPUs (AMD EPYC).", "r²SCAN relaxations of one site, in our DFT code, 2 runs (128 atoms): 329 to 2,168 s each on 8 vCPUs (AMD EPYC 9755).", "a search for forms and paths with the learned potential PET-OMat-S 1.0, which only proposes structures (129 atoms): 581 s on 8 vCPUs (Intel Xeon).", "a stretch of the search for the lowest path, which is many r²SCAN relaxations and elastic bands, in our DFT code (129 atoms): 508 s on one H100."]}